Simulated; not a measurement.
{"formula": "LaNiSi", "space_group": "I4_1md", "property": "vacancy", "of": {"defect": "Si vacancy", "charge": 0}, "method": {"name": "r²SCAN supercell, relaxed in a fixed cell", "program": "dft", "known_error": "In 25 pure metals the vacancy's energy was 0.3 eV from the measured one on average and up to 1.1 eV off; no alloy or metallic compound was checked, and of magnetic compounds only two oxides, whose O vacancies were 0.3 and 0.9 eV too high."}, "notes": ["It is in a supercell of 54 atoms that repeats every 11.3 Å.", "In the compound the chemical potential of Si is at most its element's, and wherever it is lower, the vacancy costs less by as much.", "The remaining notes are on the crystal's structure and ground state.", "A real form can lie above another if it is made at high pressure or temperature. DFT can also misrank two forms, as r²SCAN puts rutile above anatase, and hcp Co above bcc."], "caution": "The crystal's structure or ground state is in some doubt; see the notes after the results.", "values": {"formation_energy_with_its_atom_put_in_its_element_eV": 2.43, "the_same_with_no_atom_moved_eV": 2.76, "element_as": "Si (space group Fd-3m)", "change_of_net_moment_muB": 0.0}, "structure": {"cell": {"a": 4.193, "c": 13.943}, "sites": [["La", "4a", 0, 0, 0], ["Ni", "4a", 0, 0, 0.4097], ["Si", "4a", 0, 0, 0.5793]], "relaxed_in": "r²SCAN", "starting_structure": "a calculated one from the Materials Project"}, "ground_state": {"method": "r²SCAN", "program": "dft", "energy_above_hull_meV_per_atom": 26, "magnetic_order": "none"}, "notes_on_the_results": {"notes": ["Relaxing moves the nearest atoms: 3 Ni by 0.30 Å outwards on average.", "A learned potential (PET-OMat) gave DFT its first guess, and found no other low minimum by pushing the atoms around this vacancy. From the undistorted crystal, DFT reached the same energy.", "The remaining notes are on the crystal's structure and ground state.", "The crystal lies 26 meV per atom above another structure of this formula, one from Alexandria in space group P2_13."]}, "run_times": {"this_property": ["The learned potential PET-OMat, relaxations of a supercell with a vacancy (53 atoms, 1 defect position): 41 s on 16 vCPUs (AMD EPYC).", "r²SCAN relaxation in a fixed cell, 3 runs (16 k-points): from 36 s (53 atoms, 4 steps) to 54 s (53 atoms, 5 steps) on 16 vCPUs (Intel Xeon), summing to 2.3 min.", "r²SCAN single point, 6 runs (53 atoms): from 32 s (16 k-points) to 3.1 min (5×5×5 k-mesh) on 16 vCPUs (Intel Xeon), summing to 8.5 min.", "r²SCAN single point, 2 runs (6 atoms): 8 s (144 k-points) and 23 s (1,125 k-points) on 4 vCPUs (Intel Xeon).", "Together these used 3.1 vCPU-hours.", "Its runs, timed or not, include those on the perfect crystal, but not any shared ones behind its element's energy."]}}